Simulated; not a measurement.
{"formula": "Hf5TaC4", "space_group": "C2/m", "property": "electric field gradients and quadrupole couplings", "method": {"name": "r²SCAN", "program": "dft", "known_error": "In our tests on 74 crystals, 83 quadrupole couplings of various elements lay typically 10% from the measured ones, and within 25% four times in five, though small ones can be far off."}, "notes": ["The gradients are for atoms at rest. Vzz is the tensor's principal value of largest size. A coupling is the size of eQVzz/h, for the isotope's tabulated quadrupole moment Q (Stone, IAEA, INDC(NDS)-0833, 2021). A site's number counts its element's sites in the structure's order.", "Spin–orbit coupling is left out, which can move the gradients at and beside Hf and Ta. In our tests it moved some heavy elements' by next to nothing, and Bi's in Bi₂Se₃ by over half."], "caution": "Some of these results are doubtful; see the notes after them.", "values": {"sites": {"Hf1": {"Vzz_1e21_V_per_m2": 31.6, "asymmetry": 0.19, "Vzz_axis": "at 90° to its shortest bond (to C)", "isotope": "177Hf", "quadrupole_coupling_size_MHz": 2572, "highest_NQR_line_MHz": 549}, "Hf2": {"Vzz_1e21_V_per_m2": -18.4, "asymmetry": 0.19, "Vzz_axis": "towards a neighbouring C", "isotope": "177Hf", "quadrupole_coupling_size_MHz": 1497, "highest_NQR_line_MHz": 320}, "Hf3": {"Vzz_1e21_V_per_m2": 5.65, "asymmetry": 0.26, "Vzz_axis": "towards a neighbouring C", "isotope": "177Hf", "quadrupole_coupling_size_MHz": 460, "highest_NQR_line_MHz": 98.0}, "Ta": {"Vzz_1e21_V_per_m2": -11.2, "asymmetry": 0.16, "isotope": "181Ta", "quadrupole_coupling_size_MHz": 855, "highest_NQR_line_MHz": 183}, "C1": {"Vzz_1e21_V_per_m2": 0.71, "asymmetry": 0.55}, "C2": {"Vzz_1e21_V_per_m2": -0.76, "asymmetry": 0.05}}}, "structure": {"cell": {"a": 13.998, "b": 3.261, "c": 6.519, "beta": 104.08}, "sites": [["Hf", "2a", 0, 0, 0], ["Hf", "4i", 0.3352, 0, 0.653], ["Hf", "4i", 0.3346, 0, 0.1784], ["Ta", "2c", 0, 0, 0.5], ["C", "4i", 0.1665, 0, 0.5865], ["C", "4i", 0.4978, 0, 0.2533]], "relaxed_in": "r²SCAN", "starting_structure": "a calculated one from the Alexandria database"}, "ground_state": {"method": "r²SCAN", "program": "dft", "energy_above_hull_meV_per_atom": 102, "magnetic_order": "none"}, "notes_on_the_results": {"notes": ["At Ta, C1 and C2, a coarser mesh of k-points may change the gradient by up to a quarter, or by 0.04 × 10²¹ V/m² where it is small."]}, "run_times": {"this_property": ["r²SCAN single point with electric field gradients, 2 runs (10 atoms): 33 s (1,440 k-points) and 67 s (3,000 k-points) on 16 vCPUs (AMD EPYC)."]}}